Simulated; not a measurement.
{"defect": "Al in place of Zr", "place": "8.1 Å from the electrode's outer plane at interface 1, in the orthorhombic Hf₀.₅Zr₀.₅O₂", "stack": "orthorhombic Hf₀.₅Zr₀.₅O₂ between W(001) electrodes with 6.0 more O per nm²", "series": ["Al in place of the oxide's cation, in a stack of orthorhombic Hf₀.₅Zr₀.₅O₂ between W(001) electrodes with 6.0 more O per nm², by its depth", "Impurities in place of the oxide's cation in the middle of the oxide, in a stack of orthorhombic Hf₀.₅Zr₀.₅O₂ between W(001) electrodes with 6.0 more O per nm², by the element", "Al in place of the oxide's cation in the middle of the oxide, for orthorhombic Hf₀.₅Zr₀.₅O₂ between electrodes, by the electrode"], "model": "The clean cell has 274 atoms and an area of 133 Å², with sides of 11.4 and 11.7 Å. It repeats the electrode and the oxide with no vacuum, so it's a shorted capacitor with two interfaces, whose outer planes of metal are 18.6 Å apart. The electrode is 6 atomic planes of bcc W(001). It's strained by +3.0% and −1.2% in the plane, to fit the oxide, which has r²SCAN's lattice. The oxide has 8 O atoms beyond its formula for each interface. Its interior is polarised across the layers, from interface 2 towards interface 1, and its planes of Hf and Zr alternate. From interface 1 to 2, its planes of 10 cations have 18, 20, 20, 20, 20, 20 and 18 O atoms before, between and after them. The learned potential PET-MAD annealed its faces from 2200 K, with springs that kept the electrode whole and the layers from mixing. r²SCAN took the lowest of 3 such stacks, tried 14 local disturbances on it (none of the last round lowered it by over 0.06 eV), and relaxed its atoms and period. It is one model, and a real interface has many structures. ", "method": "Plane-wave PAW DFT, with waves that fade out about a cutoff of 510 eV and end at 561, a shifted 2×2×1 k-mesh and 0.2 eV of Gaussian smearing, extrapolated to none. The meta-GGA r²SCAN and the screened hybrid HSE06 each relaxed all the atoms, and the meta-GGA LAK is a single point on r²SCAN's structures. Each functional's last run had a search for lower electronic states, and a free spin unless a note says otherwise. A hybrid gives the oxide the widest gap of these, and is the least suited to the metal. The learned potential PET-MAD relaxed 14 starts at this site. r²SCAN relaxed 3 of the resulting forms, and then the lowest with its ions moved as for a higher and a lower charge. HSE06 began from r²SCAN's lowest, from any near rival of another charge, and with those moves if a level lay near the Fermi level. Before r²SCAN's lowest form was chosen, another learned potential relaxed 64 distortions of the best so far, which gave no new form to try. The lattice is the clean stack's. Every formation energy includes r²SCAN's step to a 4×4×1 mesh, which is +0.01 eV. The oxide's band edges are its bulk's in the same functional, lined up by the potential at its inner atoms. The cell is neutral, so any charge on the defect comes from the electrodes, whose Fermi level sets it. Every value is for this cell's 7.5 × 10¹³ defects per cm², with no correction to a lone defect. Inside the oxide that density favours smaller charges, lowers a positive defect's levels and raises a negative one's. No value has vibrations or temperature.", "known_errors": "Against 10 measured barriers for electrons, in stacks with stoichiometric interfaces, HSE06 was 1.34 eV off on average (42% of their size), mostly too low. That failed our check, as it did no better between like cases than predicting no change. Against 8 measured barriers for electrons, in stacks with oxidised interfaces, HSE06 was 0.80 eV off on average (25% of their size), mostly too low. That failed our check, as it did no better between like cases than predicting no change. A defect's shift of the barrier had the measured sign in 9 of 9 cases in HSE06, as a median over sites, though 7 of those medians were under 0.1 eV. No formation energy or size of a shift was checked. Where this model's barriers differ from a real gate's, a defect inside the oxide can take another charge there, and its energy differs by about its charge times that. In r²SCAN, doubling the cell's area (at one k-point) lowered the formation energies of charged defects inside the oxide by 0.07 to 0.21 eV in HfO₂ (four cases, averaging 3.5% of their mean size) and by 0.4 to 0.5 eV in SiO₂ (three, 23%). It moved two in amorphous Al₂O₃ by −0.1 and +0.7 eV, the second of which had rebuilt the small cell's glass, and two at an interface by up to 0.06 eV. A harder search, from other random starts, agreed within 0.02 eV in 22 of 23 sampled cases, and lowered one O vacancy in a glass by 1.4 eV (23%). Both used only PET-MAD. Further starts from another learned potential lowered 5 of 50 cases by over 0.1 eV, by a median of 0.4 eV (19%) and up to 4.8, and the method says whether this case had those. No search annealed, so a lower form can still be missed, above all in a glass.", "conventions": "A formation energy exchanges atoms with fcc Al and hcp Zr. A solid element has its r²SCAN structure and no spin, and a hybrid's energy for a metal is a doubtful zero. Edges and peaks count from the Fermi level, and the near atoms' places from the defect, with z rising through the oxide from interface 1 to 2. The barrier runs from the Fermi level to the oxide's conduction edge, and HSE06's is for its own relaxed stack. The bands' shift fades towards a far electrode because the two are shorted. A peak is one in the density of Kohn–Sham states on the oxide's atoms near the defect, between −5 and +2.8 eV, and isn't a charge transition level. An orbital of both spins that lay wholly on those atoms would count as two states. The defect's charge state counts from the clean site, and is inferred from the count of electrons, the spin and the electrode's gain of Bader electrons, where those agree. Other charge states are given if they were found within 0.7 eV in r²SCAN, or 0.35 in HSE06. The electrode's gain is a tenth to four fifths of the charge, since the oxide's polarisation offsets part of it, and its outer layer can take part.", "the_site_in_the_clean_stack_in_r²SCAN": [{"atom": "Zr155", "bonds_angstrom": ["O 2.04", "O 2.10", "O 2.12", "O 2.15", "O 2.17", "O 2.24", "O 2.33"], "bader_charge": 2.69}], "formation_energy_eV": {"HSE06": 2.32, "LAK": 2.11, "r²SCAN": 2.22}, "inferred_charge_state": {"HSE06": "−1", "LAK": "−1", "r²SCAN": "−1"}, "electron_barrier_of_the_clean_interface_eV": {"HSE06": 1.66, "LAK": 1.27, "r²SCAN": 1.24}, "agreement_of_the_functionals": {"formation_energy": "the same sign in all, with a spread of 0.21 eV, or 9% of its mean size"}, "relaxed_structure": {"HSE06": {"bonds_angstrom": {"Al275": {"O175": 1.9, "O143": 1.93, "O138": 1.97, "O145": 1.97, "O163": 1.99, "O168": 2.07}}, "largest_move_of_a_host_atom_angstrom": {"within 5 Å": 0.36, "beyond": 0.13}, "near_atoms_angstrom": {"Al275": [0.0, 0.0, 0.0], "O175": [-0.62, 0.82, 1.6], "O143": [-1.72, -0.25, -0.84], "O138": [1.34, -0.1, -1.44], "O145": [-0.11, 1.78, -0.84], "O163": [0.26, -1.74, 0.92], "O168": [1.74, 0.39, 1.04], "O134": [0.29, -2.46, -1.61], "O174": [-2.44, -1.23, 1.64], "Hf186": [1.11, 1.9, 2.37], "Hf126": [1.04, 1.68, -2.56], "Hf188": [1.91, -1.49, 2.23], "Hf184": [-2.49, 0.79, 2.35], "Zr156": [-1.13, 3.34, -0.13], "Zr150": [3.41, 0.95, -0.05], "Hf124": [-2.46, 0.6, -2.57], "Hf128": [1.87, -1.67, -2.73]}}, "r²SCAN": {"bonds_angstrom": {"Al275": {"O175": 1.91, "O143": 1.94, "O145": 1.96, "O138": 1.98, "O163": 1.98, "O168": 2.05}}, "largest_move_of_a_host_atom_angstrom": {"within 5 Å": 0.35, "beyond": 0.12}}}, "other_minima_without_the_electronic_search": {"r²SCAN": [{"eV_higher": 0.05, "bonded_to": "five O"}]}, "electrons": {"HSE06": {"oxide_edges_nearest_the_defect_in_the_clean_stack_eV": {"valence": -3.76, "conduction": 1.81}, "those_edges_as_the_layer_of_defects_shifts_them_eV": {"valence": -3.61, "conduction": 1.95}, "peaks_that_it_adds_in_that_gap": "none found", "bader_electrons_gained_by_the_electrode": -0.37, "bader_charges": {"Al275": 2.59, "O175": -1.47, "O143": -1.45, "O138": -1.47, "O145": -1.43, "O163": -1.47, "O168": -1.43}, "their_changes_from_the_clean_stack": {"O175": -0.1, "O143": -0.09, "O138": -0.08, "O145": -0.06, "O163": -0.08, "O168": -0.04}, "spin_on_the_near_atoms_muB": 0.0, "shift_of_the_oxide's_bands_eV_by_distance_from_that_interface": {"4 Å": 0.13, "6 Å": 0.17, "10 Å": 0.11, "12 Å": 0.09, "15 Å": 0.07}}, "LAK": {"oxide_edges_nearest_the_defect_in_the_clean_stack_eV": {"valence": -3.11, "conduction": 1.47}, "those_edges_as_the_layer_of_defects_shifts_them_eV": {"valence": -2.96, "conduction": 1.61}, "peaks_that_it_adds_in_that_gap": "none found", "bader_electrons_gained_by_the_electrode": -0.38, "bader_charges": {"Al275": 2.6, "O175": -1.47, "O143": -1.46, "O145": -1.43, "O138": -1.47, "O163": -1.47, "O168": -1.43}, "their_changes_from_the_clean_stack": {"O175": -0.1, "O143": -0.1, "O145": -0.06, "O138": -0.08, "O163": -0.09, "O168": -0.05}, "spin_on_the_near_atoms_muB": 0.0, "shift_of_the_oxide's_bands_eV_by_distance_from_that_interface": {"4 Å": 0.12, "6 Å": 0.17, "10 Å": 0.12, "12 Å": 0.1, "15 Å": 0.07}}, "r²SCAN": {"oxide_edges_nearest_the_defect_in_the_clean_stack_eV": {"valence": -3.02, "conduction": 1.43}, "those_edges_as_the_layer_of_defects_shifts_them_eV": {"valence": -2.88, "conduction": 1.57}, "peaks_that_it_adds_in_that_gap": "none found", "bader_electrons_gained_by_the_electrode": -0.36, "bader_charges": {"Al275": 2.6, "O175": -1.45, "O143": -1.44, "O145": -1.41, "O138": -1.45, "O163": -1.46, "O168": -1.42}, "their_changes_from_the_clean_stack": {"O175": -0.1, "O143": -0.1, "O145": -0.07, "O138": -0.08, "O163": -0.09, "O168": -0.05}, "spin_on_the_near_atoms_muB": 0.0, "shift_of_the_oxide's_bands_eV_by_distance_from_that_interface": {"4 Å": 0.12, "6 Å": 0.17, "10 Å": 0.11, "12 Å": 0.09, "15 Å": 0.07}}}, "run_times": ["search of the defect's forms with the learned potential PET-MAD (274 atoms): 182 s on 16 vCPUs (Intel Xeon).", "relaxation with r²SCAN, 6 runs (274 atoms): 97 to 1,002 s each on 32 vCPUs (AMD EPYC, Intel Xeon).", "single point with r²SCAN, 4 runs (274 atoms): 347 to 1,395 s each on 32 vCPUs (AMD EPYC, Intel Xeon).", "relaxations with a learned potential, and not DFT (274 atoms): 10 s on one shared H100.", "single point with HSE06, 2 runs (274 atoms): 232 to 322 s each on one H200.", "relaxation with HSE06, 2 runs (274 atoms): 54 to 59 s each on one H100.", "single point with HSE06 (274 atoms): 292 s on one H100.", "single point with LAK (274 atoms): 4,591 s on 32 vCPUs (AMD EPYC).", "single point with LAK (274 atoms): 116 s on one H100."]}